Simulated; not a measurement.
{"formula": "In3GaP4", "space_group": "P-43m", "property": "point defect", "of": {"defect": "Mg on In's site"}, "method": {"name": "r²SCAN supercell at one k-point, searched from several starting structures in PBEsol, corrected for its size, and set against HSE06's band edges", "program": "VASP 6.6.1, with our DFT code for the band edges and the permittivity, and pydefect 0.10.1 for the correction", "known_error": "Twenty-four acceptors' levels were 0.26 eV from measured ones on average, and mostly too deep; formation energies were 0.5 eV off for Schottky and Frenkel pairs, nearly all in halides, and a like calculation of neutral oxygen vacancies was 0.8 eV off."}, "notes": ["Charges from +1 to −1 were calculated, in a supercell of 48 atoms whose images lie 10.0 Å apart. There, at one mean-value k-point, away from Γ, VASP relaxed eight defect structures with PBEsol, and then, with r²SCAN, the best at each charge that the defect held. A relaxation stops, often at its first step in the second functional, once it is predicted to gain under 4 meV more in the first or 8 meV in the second, and that gain is counted. One that runs out of steps may have up to 50 meV left. The size correction (after Kumagai and Oba) uses a static permittivity of 12.5.", "Only the nearest neighbours are listed, so longer bonds may be left out.", "The remaining notes are on the crystal's structure and ground state.", "The gap in r²SCAN is typically 20 to 30% too narrow, by our tests."], "caution": "Some of these results are doubtful; see the notes after them.", "structure": {"cell": {"a": 5.792}, "sites": [["In", "3c", 0, 0.5, 0.5], ["Ga", "1a", 0, 0, 0], ["P", "4e", 0.2388, 0.2388, 0.2388]], "relaxed_in": "r²SCAN", "starting_structure": "a calculated one from the Alexandria database"}, "values": {"host_band_gap_eV": 1.57, "stable_charges": [0, -1], "transition_levels": [{"charges": "0/-1", "above_valence_band_eV": 0.05, "below_conduction_band_eV": 1.52, "kind": "shallow acceptor"}], "formation_energy_with_fermi_level_at_valence_band_top_eV": {"0": 1.21, "-1": 1.26}, "formation_energy_with_fermi_level_in_mid_gap_eV": 0.47, "growth_for_these_energies": {"favours_the_defect": "most", "chemical_potentials_from_elements_at_0_K_eV": {"Mg": -1.25, "In": -0.57}, "in_equilibrium_with": ["the phases into which the crystal would decompose, in its place", "solid GaP from the Materials Project", "solid Mg₃P₂ from the Materials Project", "solid MgP₄ from the Materials Project"]}}, "ground_state": {"method": "r²SCAN", "program": "our DFT code", "energy_above_hull_meV_per_atom": 19, "magnetic_order": "none"}, "notes_on_the_results": {"notes": ["Aligned by the mean electrostatic potential, HSE06's valence-band top lies 0.24 eV below r²SCAN's, and its conduction-band bottom 0.11 eV above r²SCAN's, whose gap is 1.22 eV with the supercell's settings. Unless it is said below, a deep level stays put while those edges move, so its depth changes by that edge's shift.", "The level (0/−1) is shallow: no deeper state of its hole was found by a search that began in PBEsol, and a hydrogen-like model with a calculated band mass of 0.59 free-electron masses binds it by roughly 0.051 eV.", "At a charge of −1, it has 4 P at 2.49 Å, where In had 4 P at 2.55 Å.", "These energies put the crystal 19 meV per atom above its competing phases of other formulas, which is within the functional's error, so it is taken as level with them, which narrows the chemical potentials' range or fixes them.", "With the Fermi level at the valence-band top, the formation energy is 2.19 eV at a charge of +1. By these runs that charge is never stable, and in a larger cell the defect may not keep it.", "With the Fermi level less than 0.31 eV below the conduction-band bottom its energy is below zero, so it would form until it had pushed the Fermi level back."]}, "run_times": {"this_property": ["Our DFT code, r²SCAN single point (8 atoms, 54 k-points): 4 s on 4 vCPUs (Intel Xeon 6975P-C).", "Our DFT code, HSE06 single point with band energies (8 atoms, 5×5×5 k-mesh, bands at 2 k-points): 37 s on 16 vCPUs (AMD EPYC).", "Our DFT code, r²SCAN single point with band energies (8 atoms, 5×5×5 k-mesh, bands at 4 k-points): 7 s on 4 vCPUs (AMD EPYC).", "Our DFT code, r²SCAN DFPT Γ-point phonons, permittivity and Born charges with their ground state (8 atoms, 108 k-points, 500-point k-mesh for the density and further k-points of its own for the field's response): 28 s on 16 vCPUs (AMD EPYC).", "pydefect, finite-size charge corrections, 7 runs: 2 to 3 s each on 4 vCPUs (AMD EPYC), summing to 15 s.", "Its runs, timed or not, include those on the perfect crystal, and any on an element, but not those behind its hull of competing phases."]}}